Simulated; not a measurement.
{"formula": "HfTa(PO4)3", "space_group": "R3c", "property": "band gap", "method": {"name": "HSE06, without phonons or spin–orbit coupling, but for the values that name the coupling", "program": "dft"}, "notes": ["The change that spin–orbit coupling makes to the gap is from HSE06 made self-consistent with it.", "Coordinates of k are in the reciprocal axes of the conventional cell."], "values": {"band_gap_eV": 5.54, "gap_type": "direct", "valence_top_at": "zone-boundary point k = (0, 0.5, 1)", "conduction_bottom_at": "zone-boundary point k = (0, 0.5, 1)", "least_direct_gap_eV": 5.54, "band_gap_with_spin_orbit_eV": 5.46, "least_direct_gap_with_spin_orbit_eV": 5.46}, "structure": {"cell": {"a": 8.774, "c": 22.51}, "sites": [["Hf", "6a", 0, 0, -0.0016], ["Ta", "6a", 0, 0, 0.215], ["P", "18b", 0.0564, 0.3805, 0.2745], ["O", "18b", 0.0225, 0.1966, 0.5534], ["O", "18b", 0.0445, 0.1999, 0.2649], ["O", "18b", 0.1447, 0.4601, 0.618], ["O", "18b", 0.1742, 0.4663, 0.3296]], "relaxed_in": "r²SCAN", "starting_structure": "a calculated one from the Materials Project"}, "ground_state": {"method": "r²SCAN", "program": "dft", "energy_above_hull_meV_per_atom": 0, "band_gap_eV": 4.38, "band_gap_with_spin_orbit_eV": 4.28, "magnetic_order": "none"}, "notes_on_the_results": {"notes": ["The valence bands are as high at a point near k = (0, 0.3, 0.6), to within 0.01 eV."], "on_the_method": {"known_error": "In our tests on 35 oxides of early transition metals to which it gave over 4 eV, HSE06's gap was always wider than the measured one, mostly an edge of absorption, by 1.0 eV on average."}}, "run_times": {"this_property": ["HSE06 single point with band energies, 2 runs (34 atoms): 46 s (2×2×2 k-mesh, bands at 1 k-point) and 64 s (16 k-points, bands at 3 k-points) on 16 vCPUs (AMD EPYC).", "HSE06+SOC single point with band energies (34 atoms, 2×2×2 k-mesh, bands at 1 k-point): 3.5 min on 32 vCPUs (AMD EPYC).", "Together these used 2.3 vCPU-hours."]}}